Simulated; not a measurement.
{"formula": "Li(NH3)At", "space_group": "P2_1", "property": "effective masses", "method": {"name": "r²SCAN+rVV10 without spin–orbit coupling or phonons, as the bare bands' conductivity masses, averaged over each edge's carriers at 300 K", "program": "The DFT code and BoltzTraP2 26.3.1", "known_error": "Without spin–orbit coupling, masses in compounds of Tl, Pb, Bi, Po or At can be far off, and in our tests on two lead chalcogenides were about four times the measured ones or more."}, "notes": ["The layers lie in the ab plane.", "A carrier's mass is the harmonic mean over directions.", "The distance to the next band is the least at one k-point, among the states within 0.1 eV of the edge.", "Spin–orbit coupling on its heavy atoms can change the masses markedly.", "The remaining notes are on the crystal's structure and ground state.", "Nearly all the compounds of At from which the hull is built are copies of like elements' compounds, so a missing competing phase is likelier than usual.", "Spin–orbit coupling, left out unless a result names it, is strong in At. In our r²SCAN tests it raised four astatides' formation energies by 0.2 eV per At atom, lowered KAtF₄'s by as much, and narrowed the astatides' gaps by up to 0.9 eV.", "The gap in r²SCAN+rVV10 is typically 20 to 30% too narrow, by our tests.", "With spin–orbit coupling a gap in r²SCAN+rVV10 is usually too narrow, so it needn't be nearer the real one than the gap without."], "values": {"electron_mass_mₑ": 0.32, "electron_masses_by_direction_mₑ": {"normal to the ab plane": 0.3, "along a": 0.32, "along b": 0.33}, "electron_mass_within_layers_mₑ": 0.33, "electron_density_of_states_mass_mₑ": 0.31, "effective_density_of_conduction_states_at_300_K_per_cm3": 4.4e+18, "conduction_bottom_at": "Γ", "distance_to_the_next_conduction_band_eV": 1.27, "hole_mass_mₑ": 1.5, "hole_masses_by_direction_mₑ": {"along a": 0.61, "along b": 3.7, "normal to the ab plane": 13}, "hole_mass_within_layers_mₑ": 1.1, "hole_density_of_states_mass_mₑ": 2.5, "effective_density_of_valence_states_at_300_K_per_cm3": 9.8e+19, "valence_top_at": "Γ", "distance_to_the_next_valence_band_eV": 0.04}, "structure": {"cell": {"a": 4.663, "b": 6.009, "c": 7.603, "beta": 107.68}, "sites": [["Li", "2a", 0.1721, 0, 0.345], ["N", "2a", 0.0728, 0.7693, 0.1469], ["H", "2a", 0.1113, 0.615, 0.2045], ["H", "2a", 0.146, 0.2698, 0.9336], ["H", "2a", 0.1969, 0.7784, 0.0576], ["At", "2a", 0.35, 0.7818, 0.6996]], "relaxed_in": "r²SCAN+rVV10", "starting_structure": "a guess, made by putting other elements into another crystal's structure, with its cell estimated from like compounds, by learned potentials and a fit to DFT's volumes"}, "ground_state": {"method": "r²SCAN+rVV10", "program": "dft", "energy_above_hull_meV_per_atom": 0, "magnetic_order": "none"}, "notes_on_the_results": {"notes": ["The remaining notes are on the crystal's structure and ground state.", "The crystal's structure is within 0.1 Å of space group Cmc2_1."]}, "run_times": {"this_property": ["r²SCAN+rVV10 single point with band energies, 6 runs (12 atoms, 54 k-points): from 8 s (bands at 78 k-points) to 25 s (bands at 320 k-points) on 16 vCPUs, summing to 99 s.", "BoltzTraP2, band interpolation and Boltzmann transport (12 atoms, 5 bands, 625 irreducible k-points): 31 s on 4 vCPUs (AMD EPYC).", "Together these used 28 vCPU-minutes."]}}